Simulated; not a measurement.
{"formula": "CsSb(SO4)2", "space_group": "P2_12_12_1", "property": "band gap", "method": {"name": "HSE06, without phonons or spin–orbit coupling, but for the values that name the coupling", "program": "dft", "known_error": "In our tests on crystals other than halides to which it gave 4 to 6 eV, HSE06 missed 14 measured band gaps by 0.4 eV on average, nearly always too narrow, and 28 edges of absorption by as much, either way."}, "notes": ["HSE06's band edges were sought on its k-mesh, at points where the ground state's bands lie at or near their edges, and where its own levels pointed to a narrower gap. So a place that symmetry doesn't fix is usually taken from those bands, and is only rough.", "The change that spin–orbit coupling makes to the gap is from HSE06 made self-consistent with it.", "Coordinates of k are in the reciprocal axes of the conventional cell."], "values": {"band_gap_eV": 5.67, "gap_type": "indirect, but nearly direct", "valence_top_at": "near k = (0.17, 0, 0)", "conduction_bottom_at": "Γ", "least_direct_gap_eV": 5.68, "least_direct_gap_at": "Γ", "band_gap_with_spin_orbit_eV": 5.57, "least_direct_gap_with_spin_orbit_eV": 5.59}, "structure": {"cell": {"a": 5.26, "b": 9.715, "c": 14.987}, "sites": [["Cs", "4a", 0.237, 0.1625, 0.2607], ["Sb", "4a", 0.2092, 0.5098, 0.4805], ["S", "4a", 0.2299, 0.1733, 0.903], ["S", "4a", 0.2367, 0.1548, 0.5851], ["O", "4a", 0.0072, 0.0716, 0.6114], ["O", "4a", 0.0074, 0.8707, 0.3931], ["O", "4a", 0.0319, 0.9316, 0.1175], ["O", "4a", 0.0601, 0.1179, 0.8362], ["O", "4a", 0.1368, 0.1425, 0.9954], ["O", "4a", 0.2184, 0.3318, 0.8932], ["O", "4a", 0.2402, 0.2823, 0.6347], ["O", "4a", 0.2444, 0.8319, 0.9887]], "relaxed_in": "r²SCAN", "starting_structure": "a calculated one from the Materials Project"}, "ground_state": {"method": "r²SCAN", "program": "dft", "energy_above_hull_meV_per_atom": 0, "band_gap_eV": 4.75, "band_gap_with_spin_orbit_eV": 4.65, "magnetic_order": "none"}, "notes_on_the_results": {"notes": ["At their nearest, the two edges' k-points lie 0.20 Å⁻¹ apart."]}, "run_times": {"this_property": ["HSE06 single point with band energies (48 atoms, 8 k-points, bands at 5 k-points): 41 s on 32 vCPUs (AMD EPYC).", "HSE06 single point with band energies (48 atoms, 6 k-points, bands at 1 k-point): 34 s on 16 vCPUs (AMD EPYC).", "HSE06+SOC single point with band energies (48 atoms, 6 k-points, bands at 1 k-point): 2.5 min on 32 vCPUs (AMD EPYC).", "Together these used 1.8 vCPU-hours."]}}